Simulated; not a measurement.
{"formula": "CsTh2(PO4)3", "space_group": "C2/c", "property": "effective masses", "method": {"name": "r²SCAN without spin–orbit coupling or phonons, as the bare bands' conductivity masses, averaged over each edge's carriers at 300 K", "program": "The DFT code and BoltzTraP2 26.3.1"}, "notes": ["A carrier's mass is the harmonic mean over directions.", "The distance to the next band is the least at one k-point, among the states within 0.1 eV of the edge.", "A density-of-states mass gives the effective density of states at 300 K, and can lie under the conductivity mass where a band isn't parabolic.", "In reality an actinide's 5f bands are much changed by spin–orbit coupling and by correlation, which are left out, so the figures for any edge that is made of them are only a rough guide.", "Coordinates of k are in the reciprocal axes of the conventional cell.", "The remaining notes are on the crystal's structure and ground state.", "The gap in r²SCAN is typically 20 to 30% too narrow, by our tests."], "caution": "Some of these results are doubtful; see the notes after them.", "structure": {"cell": {"a": 17.996, "b": 6.992, "c": 8.189, "beta": 103.22}, "sites": [["Cs", "4e", 0, 0.0879, 0.25], ["Th", "8f", 0.155, 0.4065, 0.0318], ["P", "4e", 0, 0.5889, 0.25], ["P", "8f", 0.1929, 0.0918, 0.6791], ["O", "8f", 0.0275, 0.2937, 0.9108], ["O", "8f", 0.0718, 0.4694, 0.2428], ["O", "8f", 0.1473, 0.0931, 0.1445], ["O", "8f", 0.156, 0.2563, 0.5681], ["O", "8f", 0.2044, 0.1521, 0.8671], ["O", "8f", 0.2229, 0.4466, 0.3304]], "relaxed_in": "r²SCAN", "starting_structure": "a calculated one from the Materials Project"}, "values": {"electron_mass_mₑ": 30, "electron_masses_by_direction_mₑ": {"at 14° from c": 20, "along b": 35, "at 14° from the normal to the bc plane": 50}, "electron_density_of_states_mass_mₑ": 20, "effective_density_of_conduction_states_at_300_K_per_cm3": 2.3e+21, "conduction_bottom_at": "near k = (0.75, 0.17, −0.13)", "distance_to_the_next_conduction_band_eV": 0.0, "hole_mass_mₑ": 4.4, "hole_masses_by_direction_mₑ": {"along b": 2.3, "at 16° from c": 5.5, "at 16° from the normal to the bc plane": 15}, "hole_density_of_states_mass_mₑ": 5.4, "effective_density_of_valence_states_at_300_K_per_cm3": 3.2e+20, "valence_top_at": "Γ", "distance_to_the_next_valence_band_eV": 0.0}, "ground_state": {"method": "r²SCAN", "program": "dft", "energy_above_hull_meV_per_atom": 0, "magnetic_order": "none"}, "notes_on_the_results": {"notes": ["HSE06 puts the conduction bottom near k = (1, 0.2, 0), so the electrons' masses may differ from these."], "on_the_method": {"known_error": "We have no test on bands as narrow as its electrons' and holes', whose masses depend strongly on the functional, and whose real carriers often hop as small polarons."}}, "run_times": {"this_property": ["r²SCAN single point with band energies, 6 runs (36 atoms, 30 k-points): from 8 s (bands at 2 k-points) to 81 s (bands at 320 k-points) on 16 vCPUs (AMD EPYC), summing to 4.3 min.", "BoltzTraP2, band interpolation and Boltzmann transport (36 atoms, 27 bands, 247 irreducible k-points): 10 s on 4 vCPUs (Intel Xeon).", "Together these used 69 vCPU-minutes."]}}